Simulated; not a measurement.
{"formula": "Ba3Sc4O9", "space_group": "R-3m", "property": "refractive index and optical absorption", "method": {"name": "r²SCAN by independent particles, moved to HSE06's gap, without excitons, local fields, phonons or spin–orbit coupling", "program": "dft", "known_error": "In our tests on 54 crystals with direct gaps over 1.2 eV, it missed the refractive index measured below the gap by 3% on average, while Abbe numbers were about a quarter too high, and absorption near the edge was often only half the measured."}, "notes": ["Coordinates of k are in the reciprocal axes of the conventional cell.", "The remaining notes are on the crystal's structure and ground state.", "The gap in r²SCAN is typically 20 to 30% too narrow, by our tests."], "values": {"refractive_index_at_long_wavelengths": 2.01, "electronic_permittivity": 4.04, "refractive_index_at_589_nm": 2.05, "refractive_index_at_589_nm_by_polarisation": {"across c": 2.03, "along c": 2.1}, "birefringence_at_long_wavelengths": 0.061, "birefringence_at_589_nm": 0.068, "abbe_number": 36, "onset_of_direct_absorption_at_1_per_μm_eV": 5.28, "onset_above_band_gap_eV": 0.33, "onset_of_direct_absorption_at_10_per_μm_eV": 5.55, "direct_absorption_at_589_nm_per_μm": 0, "efficiency_of_an_ideal_solar_cell_0.5_μm_thick_by_direct_absorption_percent": 0.0}, "structure": {"cell": {"a": 5.789, "c": 23.818}, "sites": [["Ba", "3a", 0, 0, 0], ["Ba", "6c", 0, 0, 0.4211], ["Sc", "6c", 0, 0, 0.1578], ["Sc", "6c", 0, 0, 0.2821], ["O", "9e", 0.5, 0, 0], ["O", "18h", 0.1614, 0.8386, 0.7769]], "relaxed_in": "r²SCAN", "starting_structure": "a calculated one, made by putting other elements into a structure from the Materials Project or the Crystallography Open Database and relaxing it with the learned potential PET-OMat"}, "ground_state": {"method": "r²SCAN", "program": "dft", "energy_above_hull_meV_per_atom": 0, "magnetic_order": "none"}, "notes_on_the_results": {"notes": ["Every transition is moved up by 1.03 eV, which makes the least direct gap 5.25 eV, as in HSE06. The band gap in HSE06 is 4.95 eV, and without phonons nothing is absorbed between the two.", "The transition across r²SCAN's least direct gap, at a point near k = (0, 0, 0.2), is forbidden or nearly so: its Kane energy 2|p|²/m is under 0.01 eV. The first transition at that point whose mean Kane energy is 1 eV or more lies 0.14 eV higher.", "The polarisations' onsets lie close together: their spread, from where one reaches 1 per μm to where all do, is 0.06 eV.", "Up to 12 eV, the mean ε₂, smoothed, has peaks of 6.2 at 7.4 eV, 6.0 at 8.9 eV and 6.1 at 10.2 eV.", "The onsets share the error of HSE06's gap. In our tests on crystals other than halides to which it gave 4 to 6 eV, HSE06 missed 14 measured band gaps by 0.4 eV on average, nearly always too narrow, and 28 edges of absorption by as much, either way."]}, "run_times": {"this_property": ["HSE06 single point with band energies (16 atoms, 25 k-points, bands at 4 k-points): 75 s on 16 vCPUs (Intel Xeon).", "r²SCAN single point with independent-particle optics, 2 runs (16 atoms, 108 k-points): 9 s (1 k-point for the optics, 64 empty bands) and 6.3 min (85 empty bands) on 4 vCPUs (AMD EPYC).", "Together these used 46 vCPU-minutes."]}}